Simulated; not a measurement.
{"defect": "a vacancy of O", "place": "4.9 Å into the amorphous Al₂O₃ from interface 2, SnO(001) over amorphous Al₂O₃", "stack": "amorphous Al₂O₃ on SnO(001)", "series": ["the O vacancy in a stack of amorphous Al₂O₃ on SnO(001), by its depth at interface 2, SnO(001) over amorphous Al₂O₃"], "model": "The clean cell has 221 atoms and is 10.7 × 10.7 Å in the plane. It repeats 15 Å of SnO and 13 Å of amorphous Al₂O₃, with no vacuum. The periodic stack has 15 Å of SnO(001), at its own lattice, and 13 Å of amorphous Al₂O₃, with two abrupt interfaces and no hydrogen. The glass was melted and quenched between the crystal's faces, with springs to keep the crystal whole, on the learned potential NEP89, and then annealed on the learned potential PET-MAD, while a restraint kept the layers from polarising along the normal. This one was chosen from 8 that r²SCAN+rVV10 relaxed, by their energies, gaps, built-in fields and odd coordinations. r²SCAN+rVV10 aged it by keeping whichever of 350 local disturbances lowered it, and relaxed its atoms and its period. Every Sn keeps its four O neighbours, and the outer ones' lone pairs face the glass. Three of those bond to Al, at 2.65 to 2.96 Å, and no other bond crosses. The disorder of so small a cell leaves a built-in field of about 0.2 V/nm in the SnO, in r²SCAN+rVV10. It is one model of many possible local structures.", "method": "Plane-wave PAW DFT in our DFT code, with waves that fade out about a cutoff of 510 eV and end at 561, the one k-point (¼, ¼, ¼) and 0.01 eV of Gaussian smearing. The meta-GGA r²SCAN and the screened hybrid HSE06 each relaxed all the atoms, at a fixed lattice. In this stack r²SCAN has rVV10 and HSE06 has D3(BJ), and the others have no dispersion. The learned potential PET-MAD, which knows no charge, relaxed 54 starts near this site and proposed 17 forms. Rough neutral single points, and then the relaxed states' orbitals, suggested which charges could be stable with the Fermi level between about -1.6 and 2.1 eV on HSE06's scale below. No charge past ±4 was tried, nor past ±2 in a cell that differs from the clean one only by an O atom or an added H. r²SCAN relaxed the likeliest forms, and some that were built by rule, with the charge +2, +1 or 0. In each charge that it held, it also relaxed any new form among the lowest two that another learned potential found from those forms and 32 or more distortions. That search had two rounds, whose starts and forms are counted together, repeats included. The second had more and other distortions, and handed up to twice as many forms to r²SCAN. HSE06 relaxed the lowest of them and further starts, with the charge +2, +1 or 0. Each charge's lowest state was then solved again, in every functional, with a free spin and a search for lower electronic states. A charge counts only if it stays at the defect. Its periodic images are removed by this study's own solution of Komsa and Pasquarello's model, with a Gaussian charge and a fitted dipole between layers of calculated permittivity, lined up at the far atoms. As a check, HSE06 relaxed each state again in a cell of twice the area, without that search. A layer's band edges are calculated apart, in the same functional on a k-mesh, and lined up by the potential at its inner atoms. They are the bulk material's, and lack a thin layer's confinement, though a monolayer's are those of the lone sheet. A crystal's have r²SCAN's shift from spin–orbit coupling, which nothing else has, and a glass's lie in the tails of its bands. No energy has vibrations or temperature.", "known_errors": "Against 10 measured levels of dangling bonds at Si and SiC under SiO₂, HSE06 was 0.58 eV off on average (28% of the gap). That failed our check, as it did no better between like cases than predicting no change. On Si its +1/0 levels were on average 0.31 eV too low (28%), and its 0/−1 levels 0.13 eV too high (12%). On SiC those of a C adatom over a second-layer C, which may not be the measured centre, were 2.01 eV too high (62%). Against 46 measured levels of main-group defects in bulk crystals, placed in the middle of such stacks' channels, HSE06 gave a value for 43, and was 0.13 eV off on average (7% of the gap). That missed our marks, but beat predicting no change between like cases. Against 24 measured levels of transition metals placed likewise, HSE06 was 0.18 eV off on average (13% of the gap). That passed our check. Against 9 measured levels in insulators, which are less surely assigned, HSE06 gave a value for 7, and was 0.54 eV off on average (8% of the insulator's calculated gap), mostly too low. That missed our marks, but beat predicting no change between like cases. Against 36 measured valence offsets at insulators, HSE06 was 0.73 eV off on average (36% of their size), mostly too low. That missed our marks, but beat predicting no change between like cases. HSE06's isotropic hyperfine couplings were a median of 22% from 9 measured ones. That missed our marks, but beat predicting no change between like cases. A 4×4 k-mesh moved r²SCAN's formation energies of seven defects by up to 0.03 eV (about 1%) in a stack on Si that is 12 Å wide, and a Si vacancy's by 0.18 eV (about 5%) in one of 11 Å. The search for forms had one round unless the method says two, and it can miss a lower one, above all in a glass. After one round, a harder search put some charge over 0.1 eV lower in r²SCAN in 18 of 70 random defects, by 0.55 eV on average (19% of those formation energies) and up to 1.3. After two, a third round did so in 8 of 50 others, by 0.47 eV on average (23% of those formation energies) and up to 1.0. A state with fewer than two unpaired electrons had our DFT code's light search for lower electronic states, and its standard one lowered none of 180 such states. In 139 defects, VASP's r²SCAN levels on the same structures differed by 0.02 eV on average (0.8% of the first layer's HSE06 gap).", "notes": ["No vacancy was annealed. An ionic glass can close up around an ionised one, so charge +2 may reach lower forms, which would raise its levels. In two bulk cells of amorphous IGZO, anneals gained 0.5 to 0.9 eV, though much of that may have been the glass's own ageing.", "The defect may have further levels in its own layer's wider gap, since a charge whose orbital lies in the bands of SnO can't be kept on it here.", "At a level outside the gap of SnO, one of the two charges would in time give its carrier to those bands. It stays at the defect here, since this thin cell's gap is wider or its own atoms hold it."], "conventions": "Edges, levels and orbitals count from each functional's own valence edge of SnO, where that layer comes nearest to the defect. A formation energy has the Fermi level there, and exchanges atoms with O₂ molecules. Atoms keep their numbers in the clean stack. The near atoms' places count from the defect's centre, with z across the layers. Each is at its periodic image nearest that, so a bond may cross the cell's edge. An IAO charge is an atom's charge in our DFT code's intrinsic atomic orbitals. A distortion includes any shift of whole layers against each other, which so small a cell can exaggerate.", "the_site_in_the_clean_stack_in_HSE06": {"atoms": [{"atom": "O191", "bonds_angstrom": ["Al 1.757", "Al 1.829", "Al 2.015"], "bond_angles_degrees": [95.0, 129.5, 135.4], "iao_charge": -0.9}], "distances_between_its_neighbours_angstrom": [2.84, 3.24, 3.49]}, "band_edges_eV": {"HSE06": {"SnO": {"valence": 0.0, "conduction": 0.24}, "amorphous Al₂O₃": {"valence": -3.36, "conduction": 2.07}}, "HISS": {"SnO": {"valence": 0.0, "conduction": 0.4}, "amorphous Al₂O₃": {"valence": -3.98, "conduction": 2.52}}, "TASK": {"SnO": {"valence": 0.0, "conduction": 0.43}, "amorphous Al₂O₃": {"valence": -3.01, "conduction": 3.11}}, "r²SCAN": {"SnO": {"valence": 0.0, "conduction": -0.01}, "amorphous Al₂O₃": {"valence": -2.69, "conduction": 1.61}}, "G₀W₀ from HSE06, in the bulk crystal, on HSE06's scale, with no like correction to the defect's levels": {"known_error": "G₀W₀'s edges aren't shown to be better than the hybrids'. It has no vertex terms or vibrations, its gap of Si is 1.41 eV, or 26% over the 1.12 measured at room temperature, and a start from r²SCAN made seven crystals' gaps 6 to 15% narrower.", "SnO": {"valence": -0.73, "conduction": 0.07}}}, "lowest held charges as the Fermi level rises through the gap of SnO": {"HSE06": ["+2", "0"], "HISS": ["+2"], "TASK": ["0"], "r²SCAN": ["+2"]}, "charge_transition_levels": [{"charges": "+2/+1", "eV": {"HSE06": 0.81, "HISS": 0.96, "TASK": 0.13, "r²SCAN": 0.52}, "against SnO": {"over the conduction edge": ["HSE06", "HISS", "r²SCAN"], "in the gap": ["TASK"]}, "in_HSE06": {"both_charges_can_be_the_lowest": false, "mass_weighted_distortion_angstrom_root_u": 13.0, "note": "The two charges differ in their bonds, so the distortion and any relaxation energy include that rebonding, which may have a barrier.", "from the edges of SnO, eV": {"over_valence": 0.81, "under_conduction": -0.56}, "from the edges of amorphous Al₂O₃, eV": {"over_valence": 4.17, "under_conduction": 1.27}, "eV in a cell of twice the area": 0.84}}, {"charges": "+2/0", "eV": {"HSE06": 0.24, "HISS": 0.42, "TASK": -0.15, "r²SCAN": 0.03}, "against SnO": {"in the gap": ["HSE06"], "over the conduction edge": ["HISS", "r²SCAN"], "under the valence edge": ["TASK"]}, "in_HSE06": {"both_charges_can_be_the_lowest": true, "mass_weighted_distortion_angstrom_root_u": 17.0, "that without the shift of the whole SnO against the rest": 15.2, "note": "The two charges differ in their bonds, so the distortion and any relaxation energy include that rebonding, which may have a barrier.", "from the edges of SnO, eV": {"over_valence": 0.24, "under_conduction": 0.0}, "from the edges of amorphous Al₂O₃, eV": {"over_valence": 3.6, "under_conduction": 1.83}, "eV in a cell of twice the area": 0.23}}, {"charges": "+1/0", "eV": {"HSE06": -0.33, "HISS": -0.12, "TASK": -0.44, "r²SCAN": -0.45}, "against SnO": {"under the valence edge": ["HSE06", "HISS", "TASK", "r²SCAN"]}, "in_HSE06": {"both_charges_can_be_the_lowest": false, "mass_weighted_distortion_angstrom_root_u": 8.2, "that without the shift of the whole SnO against the rest": 6.4, "note": "The two charges differ in their bonds, so the distortion and any relaxation energy include that rebonding, which may have a barrier.", "from the edges of SnO, eV": {"over_valence": -0.33, "under_conduction": 0.57}, "from the edges of amorphous Al₂O₃, eV": {"over_valence": 3.03, "under_conduction": 2.4}, "eV in a cell of twice the area": -0.39}}], "U = E(q+1) + E(q−1) − 2E(q), in eV, by q": {"+1": {"HSE06": -1.14, "HISS": -1.08, "TASK": -0.58, "r²SCAN": -0.97}}, "charge_states": [{"charge": "+2", "formation_energy_eV": {"HSE06": 6.05, "HISS": 5.95, "r²SCAN": 6.68}, "in_HSE06": {"net_spin_moment_mu_B": 0, "atoms": [{"atom": "Al106", "bonds_angstrom": {"O147": 1.786, "O184": 1.806, "O200": 1.833, "O170": 1.917, "O203": 2.22}, "iao_charge": 1.35, "iao_charge_in_the_clean_stack": 1.34}, {"atom": "Al140", "bonds_angstrom": {"O171": 1.719, "O158": 1.725, "O190": 1.793, "O183": 1.84}, "bond_angles_degrees": [84.7, 87.6, 96.7, 109.2, 145.5, 148.2], "iao_charge": 1.42, "iao_charge_in_the_clean_stack": 1.34}, {"atom": "Al118", "bonds_angstrom": {"O190": 1.722, "O204": 1.744, "O168": 1.764, "O154": 1.827}, "bond_angles_degrees": [86.7, 102.9, 106.4, 110.5, 125.6, 126.6], "iao_charge": 1.38, "iao_charge_in_the_clean_stack": 1.33}, {"atom": "Al101", "bonds_angstrom": {"O176": 1.694, "O212": 1.787, "O194": 1.818, "Sn7": 2.644}, "bond_angles_degrees": [89.5, 100.9, 105.8, 107.3, 123.5, 127.9], "iao_charge": 1.06, "iao_charge_in_the_clean_stack": 1.22}, {"atom": "O190", "bonds_angstrom": {"Al118": 1.722, "Al140": 1.793, "Al133": 1.917}, "bond_angles_degrees": [95.8, 129.0, 135.2], "iao_charge": -0.9, "iao_charge_in_the_clean_stack": -0.88}], "distances_across_the_defect_angstrom": {"Al140–Al118": 3.25, "Al106–Al140": 5.28, "Al106–Al118": 5.62}, "new_bonds_angstrom": {"Al106–O200": 1.83, "Al106–O203": 2.22, "Al139–O170": 2.04}, "broken_bonds_angstrom": {"Al101–O190": 3.11}, "largest_move_of_a_host_atom_angstrom": {"within 5 Å": 2.0, "beyond": 1.23}, "included_correction_for_periodic_images_eV": 0.3, "near_atoms_angstrom": {"O190": [-0.77, -0.86, 1.49], "Al140": [-0.68, 0.91, 1.74], "Al118": [0.3, -2.07, 0.9], "O158": [1.0, 0.97, 2.12], "O168": [-0.42, -2.53, -0.64], "O154": [1.99, -1.43, 1.16], "O183": [-0.38, 2.54, 0.94], "Al109": [1.58, 2.27, 0.91], "O147": [-0.58, 2.23, -2.03], "Al113": [3.04, -0.52, 0.0], "O157": [2.47, -1.05, -1.53], "O193": [2.97, 1.16, 0.39], "O218": [-3.0, -1.16, 0.19], "O184": [0.33, -0.27, -3.25], "O171": [-2.3, 0.84, 2.3], "Al133": [-2.56, -1.05, 2.14], "Al106": [0.31, 1.53, -3.41], "O170": [2.13, 1.43, -2.84], "O204": [0.81, -3.49, 1.78], "O176": [1.08, -1.29, 3.84], "O203": [-1.81, 1.1, -3.93], "O212": [-2.04, -1.42, 4.0], "Al101": [-0.39, -1.97, 4.36], "O194": [-0.89, -3.68, 3.98], "O200": [0.9, 2.45, -4.88], "Sn7": [-0.08, -1.87, 6.99]}}, "change of HSE06's formation energy in a cell of twice the area, eV": 0.03, "higher_forms_without_the_electronic_search": {"HSE06": [{"eV_higher": 0.11, "net_spin_moment_mu_B": 0, "new_bonds_angstrom": {"Al106–O200": 1.82, "Al107–O183": 1.94, "Al117–O162": 2.15, "Al139–O170": 2.03, "Al140–O176": 1.87}, "broken_bonds_angstrom": {"Al101–O190": 2.84, "Al117–O211": 2.9, "Al140–O183": 3.4, "Al146–O154": 2.33}}], "r²SCAN": [{"eV_higher": 0.19, "net_spin_moment_mu_B": 0, "new_bonds_angstrom": {"Al106–O200": 1.83, "Al107–O183": 1.94, "Al117–O162": 2.17, "Al139–O170": 2.06, "Al140–O176": 1.88}, "broken_bonds_angstrom": {"Al101–O190": 2.81, "Al117–O211": 2.77, "Al140–O183": 3.39}}, {"eV_higher": 0.73, "net_spin_moment_mu_B": 0, "new_bonds_angstrom": {"Al106–O203": 1.97}, "broken_bonds_angstrom": {"Al101–O190": 3.09}}]}}, {"charge": "+1", "formation_energy_eV": {"HSE06": 6.86, "HISS": 6.92, "r²SCAN": 7.2}, "in_HSE06": {"net_spin_moment_mu_B": 1, "atoms": [{"atom": "Al106", "bonds_angstrom": {"O147": 1.731, "O170": 1.759, "O184": 1.78}, "bond_angles_degrees": [90.9, 114.3, 116.1], "iao_charge": 1.05, "iao_charge_in_the_clean_stack": 1.34}, {"atom": "Al140", "bonds_angstrom": {"O171": 1.731, "O158": 1.734, "O190": 1.816, "O183": 1.839}, "bond_angles_degrees": [84.8, 86.1, 96.8, 106.2, 142.7, 157.6], "iao_charge": 1.34, "iao_charge_in_the_clean_stack": 1.34}, {"atom": "Al118", "bonds_angstrom": {"O190": 1.719, "O204": 1.747, "O168": 1.763, "O154": 1.826}, "bond_angles_degrees": [86.5, 104.5, 107.5, 109.9, 121.2, 128.2], "iao_charge": 1.35, "iao_charge_in_the_clean_stack": 1.33}, {"atom": "Al101", "bonds_angstrom": {"O176": 1.692, "O212": 1.783, "O194": 1.811, "Sn7": 2.662}, "bond_angles_degrees": [89.7, 96.8, 105.5, 105.8, 123.3, 133.0], "iao_charge": 1.08, "iao_charge_in_the_clean_stack": 1.22}, {"atom": "O190", "bonds_angstrom": {"Al118": 1.719, "Al140": 1.816, "Al133": 1.902}, "bond_angles_degrees": [95.9, 129.1, 133.8], "iao_charge": -0.9, "iao_charge_in_the_clean_stack": -0.88}], "distances_across_the_defect_angstrom": {"Al140–Al118": 3.19, "Al106–Al140": 3.55, "Al106–Al118": 3.95}, "broken_bonds_angstrom": {"Al101–O190": 2.94}, "largest_move_of_a_host_atom_angstrom": {"within 5 Å": 0.55, "beyond": 0.24}, "hirshfeld_spins": {"Al106": 0.41, "Al140": 0.1, "Al109": 0.07}, "hyperfine_couplings_MHz": [{"atom": "Al106", "isotope": "Al-27", "isotropic": 604.2, "principal_values": [571.0, 571.5, 670.1]}, {"atom": "O147", "isotope": "O-17", "isotropic": -49.0, "principal_values": [-62.4, -42.4, -42.1]}, {"atom": "O183", "isotope": "O-17", "isotropic": -35.4, "principal_values": [-45.6, -30.4, -30.1]}, {"atom": "O170", "isotope": "O-17", "isotropic": -21.7, "principal_values": [-32.8, -16.2, -16.1]}], "localised_orbitals": [{"eV": -1.43, "spin": "up", "filling": 1.0, "share_on_the_near_atoms": 0.89, "largest_shares": {"Al106": 0.41, "Al140": 0.08}}, {"eV": 1.05, "spin": "down", "filling": 0.0, "share_on_the_near_atoms": 0.7, "largest_shares": {"Al106": 0.28, "Al140": 0.08, "Al109": 0.04}}], "included_correction_for_periodic_images_eV": 0.02, "near_atoms_angstrom": {"Al106": [0.35, 0.87, -1.7], "Al140": [-0.7, 0.84, 1.69], "O190": [-0.82, -0.97, 1.61], "Al118": [0.28, -2.1, 0.91], "O158": [0.95, 0.92, 2.2], "O168": [-0.47, -2.55, -0.62], "O154": [1.97, -1.47, 1.19], "O183": [-0.42, 2.55, 1.08], "Al109": [1.5, 2.23, 0.99], "O147": [-0.79, 2.17, -1.82], "O184": [0.22, -0.41, -2.92], "Al113": [3.0, -0.52, 0.02], "O157": [2.47, -1.11, -1.51], "O193": [2.94, 1.15, 0.47], "O170": [1.97, 1.27, -2.26], "O218": [-3.05, -1.18, 0.23], "O171": [-2.33, 0.8, 2.27], "Al133": [-2.63, -1.08, 2.17], "O204": [0.78, -3.53, 1.77], "O176": [1.07, -1.35, 3.91], "Al101": [-0.44, -1.99, 4.34], "O212": [-2.11, -1.45, 4.06], "O194": [-0.93, -3.69, 3.99], "Sn7": [-0.08, -1.88, 6.98]}}, "change of HSE06's formation energy in a cell of twice the area, eV": 0.06}, {"charge": "0", "formation_energy_eV": {"HSE06": 6.53, "HISS": 6.8, "r²SCAN": 6.75}, "in_HSE06": {"net_spin_moment_mu_B": 0, "atoms": [{"atom": "Al106", "bonds_angstrom": {"O147": 1.772, "O184": 1.832, "O170": 1.833}, "bond_angles_degrees": [86.2, 103.2, 110.0], "iao_charge": 0.87, "iao_charge_in_the_clean_stack": 1.34}, {"atom": "Al140", "bonds_angstrom": {"O171": 1.769, "O158": 1.772, "O183": 1.945, "O190": 2.12}, "bond_angles_degrees": [78.7, 81.2, 88.4, 101.5, 125.4, 167.4], "iao_charge": 1.03, "iao_charge_in_the_clean_stack": 1.34}, {"atom": "Al118", "bonds_angstrom": {"O190": 1.744, "O168": 1.757, "O204": 1.759, "O154": 1.823}, "bond_angles_degrees": [85.9, 105.7, 106.6, 109.4, 110.5, 133.5], "iao_charge": 1.32, "iao_charge_in_the_clean_stack": 1.33}], "distances_across_the_defect_angstrom": {"Al106–Al140": 2.85, "Al140–Al118": 3.05, "Al106–Al118": 3.67}, "largest_move_of_a_host_atom_angstrom": {"within 5 Å": 0.32, "beyond": 0.13}, "localised_orbitals": [{"eV": -1.49, "spin": "both", "filling": 1.0, "share_on_the_near_atoms": 0.76, "largest_shares": {"Al106": 0.26, "Al140": 0.19, "O158": 0.04, "O147": 0.04}}], "included_correction_for_periodic_images_eV": 0.0, "near_atoms_angstrom": {"Al106": [0.2, 0.71, -1.43], "Al140": [-0.63, 0.73, 1.29], "Al118": [0.34, -2.12, 0.9], "O190": [-0.75, -1.28, 1.96], "O158": [0.89, 0.88, 2.18], "O168": [-0.49, -2.61, -0.57], "O154": [2.01, -1.48, 1.24], "O184": [0.15, -0.48, -2.82], "O183": [-0.34, 2.64, 1.07], "O147": [-0.81, 2.12, -1.79], "Al109": [1.5, 2.23, 1.06], "O170": [1.85, 1.21, -2.08], "Al113": [3.0, -0.51, 0.05], "O157": [2.44, -1.16, -1.44], "O171": [-2.24, 0.71, 2.02], "O193": [2.96, 1.15, 0.54], "O218": [-3.03, -1.23, 0.27], "O204": [0.85, -3.56, 1.78]}}, "change of HSE06's formation energy in a cell of twice the area, eV": 0.0}], "to_add_to_HSE06's_formation_energies_eV": {"with O from amorphous Al₂O₃ that is in equilibrium with the element Al": -5.04}, "agreement_of_the_functionals": {"formation_energies_of_one_sign": "3 of 3"}, "run_times": ["r²SCAN relaxation in our DFT code, 16 runs (220 to 221 atoms): 80 to 621 s each on 16 vCPUs (AMD EPYC, Intel Xeon).", "search of the defect's forms with the learned potential PET-MAD, 2 runs (220 atoms): 225 to 236 s each on 16 vCPUs (Intel Xeon).", "r²SCAN single point with a search for lower states in our DFT code, 4 runs (220 to 221 atoms): 106 to 419 s each on 16 vCPUs (AMD EPYC, Intel Xeon, Intel Xeon 6975P-C).", "r²SCAN rough single points on the proposed forms in our DFT code, 5 runs (220 atoms): 71 to 226 s each on 16 vCPUs (Intel Xeon).", "relaxations with a learned potential, and not DFT, 6 runs (220 atoms): 6 to 18 s each on one shared H100.", "HSE06 relaxation in our DFT code (221 atoms): 338 s on 16 vCPUs (AMD EPYC).", "HSE06 single point with a search for lower states in our DFT code (221 atoms): 36 s on one H200.", "HSE06 relaxation in our DFT code, 8 runs (220 to 442 atoms): 14 to 73 s each on one H100.", "HSE06 single point with a search for lower states in our DFT code, 3 runs (220 atoms): 34 to 38 s each on one H100.", "HISS single point with a search for lower states in our DFT code, 3 runs (220 atoms): 49 to 51 s each on one H100.", "HISS single point with a search for lower states in our DFT code (221 atoms): 60 s on one H200.", "TASK single point with a search for lower states in our DFT code, 3 runs (220 atoms): 12 to 14 s each on one H100.", "TASK single point with a search for lower states in our DFT code (221 atoms): 124 s on 16 vCPUs (AMD EPYC).", "r²SCAN relaxation in our DFT code (221 atoms): 13 s on one H100.", "single point with HSE06+D3(BJ) in our DFT code (4 atoms): 22 s on 16 vCPUs (Intel Xeon)."]}